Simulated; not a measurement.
{"formula": "Sr2Pt2Sn", "space_group": "C2/c", "property": "orbital make-up of the electronic states", "method": {"name": "r²SCAN, with Löwdin's projections of the states", "program": "our DFT code", "known_error": "In our tests on 61 crystals, our DFT code and VASP agreed within 0.05 eV on a centre and 1 point on a share nine times in ten, but another choice of orbitals often changes a share by 10 to 60% of itself, and typically moves a centre by 0.1 eV, or by 0.3 for an early metal's d and 0.7 for a metal's p."}, "notes": ["Our DFT code projects the states on free atoms' orbitals, made orthogonal by Löwdin's method, and our own script averages over energy, so counts and shares are approximate.", "A shell's centre is the mean energy of the middle 80% of its filled states, over all its element's atoms, and its marks are the means around their 10% and 90% points. Its count includes its share of the bonds, so a formally empty shell has one too.", "Energies are from the Fermi level, and states are counted down to −12 eV, or −17 for Sn 5s and Sn 5p. A shell may have gaps between its marks, so its centre is a mean and needn't be a level. Weight in a distant band can pull a mark far out, and the centre too.", "Densities of states are of both spins, and are converged to about 5%, except beside narrow peaks and in dips. Those at the Fermi level are averaged over about 0.1 eV, so beside a steep edge they take in its tail.", "The rest of the states lies in shells that aren't named, such as most elements' outer s, or in no orbital, as between the atoms. Most metals' empty p shells aren't projected on, so their neighbours' counts and shares take in part of that weight.", "The empty d shell of Sr is projected on for the shares, and not for the counts.", "The d shell of Sr is wide enough to take in part of the neighbours' states, so its weight at the Fermi level can be too high.", "These states are calculated without spin–orbit coupling, which would split Pt 5d and Sn 5p."], "values": {"filled_shells": {"Pt 5d": {"electrons_per_atom": 9.3, "centre_eV": -3.22, "lower_mark_eV": -4.4, "upper_mark_eV": -2.0}, "Sn 5s": {"electrons_per_atom": 1.6, "centre_eV": -7.65, "lower_mark_eV": -8.9, "upper_mark_eV": -2.1}, "Sn 5p": {"electrons_per_atom": 3.3, "centre_eV": -2.88, "lower_mark_eV": -5.2, "upper_mark_eV": -0.5}}, "states_at_the_fermi_level_per_eV_per_atom": 0.52, "mean_states_per_eV_per_atom_in_ranges_from_the_fermi_level": {"−1.5 to 0 eV": 0.38, "−0.3 to 0 eV": 0.45, "0 to 0.3 eV": 0.55, "0 to 1.5 eV": 0.5}, "shares_at_the_fermi_level_percent": {"Sr 4d": 31, "Sn 5p": 28, "Pt 5d": 24, "Sn 5s": 1, "the rest": 16}, "states_at_the_fermi_level_per_eV_per_atom_of_its_element": {"Sr 4d": 0.4, "Pt 5d": 0.31, "Sn 5s": 0.032, "Sn 5p": 0.73}}, "structure": {"cell": {"a": 10.184, "b": 5.981, "c": 8.441, "beta": 102.8}, "sites": [["Sr", "8f", 0.1491, 0.1386, 0.1481], ["Pt", "8f", 0.1344, 0.3652, 0.4985], ["Sn", "4e", 0, 0.6283, 0.25]], "relaxed_in": "r²SCAN", "starting_structure": "a calculated one, made by putting other elements into a structure from the Materials Project or the Crystallography Open Database and relaxing it with the learned potential PET-OMat"}, "ground_state": {"method": "r²SCAN", "program": "our DFT code", "energy_above_hull_meV_per_atom": 0, "magnetic_order": "none"}, "notes_on_the_results": {"notes": ["Within 1.5 eV of the Fermi level the density of states, per eV and atom and averaged over about 0.1 eV, is highest (0.72) at +0.95 eV. Within 1.5 eV of the Fermi level it is lowest (0.17) at −0.50 eV."]}, "run_times": {"this_property": ["Our DFT code, r²SCAN single point with density of states, 2 runs (10 atoms, 245 k-points, 1,352-point k-mesh for the density of states): 37 to 46 s each on 16 vCPUs (AMD EPYC).", "Of these, the runs added for the analysis of the shells (methods run: r²SCAN) used 12 vCPU-minutes.", "Of these, the runs added for the analysis of the Fermi level (methods run: r²SCAN) used 9.9 vCPU-minutes.", "A calculation may also rest on runs that weren't added for it."]}}